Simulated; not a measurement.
{"formula": "OsBr6F2", "space_group": "P2_1/c", "property": "refractive index and optical absorption", "method": {"name": "r²SCAN+rVV10 by independent particles, moved to HSE06's gap, without excitons, local fields, phonons or spin–orbit coupling", "program": "dft", "known_error": "We have no test on magnets, and in our tests on 54 other crystals with direct gaps over 1.2 eV, it missed the refractive index measured below the gap by 3% on average."}, "notes": ["Spin–orbit coupling, which is left out, may change the gap and this spectrum.", "The onsets share the error of HSE06's gap. In our one test on a magnet of a 4d or 5d metal HSE06's gap was about 2 eV wider than the measured one, and in 44 magnetic insulators of 3d metals it missed by 0.7 eV on average.", "The remaining notes are on the crystal's structure and ground state.", "Without a U, the gap in r²SCAN+rVV10 of a compound with moments on an open d shell can be several times too narrow.", "With spin–orbit coupling a gap in r²SCAN+rVV10 is usually too narrow, so it needn't be nearer the real one than the gap without.", "The magnetic orders were compared without spin–orbit coupling, which is strong on Os, and can change which is lowest.", "r²SCAN+rVV10 can choose the wrong magnetic order, or give one to a crystal that really has none."], "caution": "Some of these results are doubtful; see the notes after them.", "values": {"refractive_index_at_long_wavelengths": 2.43, "electronic_permittivity": 6.27, "refractive_index_at_589_nm": 2.85, "refractive_index_at_589_nm_by_polarisation": {"at 24° from c": 1.97, "along b": 2.83, "at 42° from a": 3.75}, "birefringence_at_long_wavelengths": 1.403, "birefringence_at_589_nm": 1.777, "abbe_number": null, "onset_of_direct_absorption_at_1_per_μm_eV": 1.94, "onset_above_band_gap_eV": 0.2, "onset_of_direct_absorption_at_10_per_μm_eV": 2.04, "direct_absorption_at_589_nm_per_μm": 18, "efficiency_of_an_ideal_solar_cell_0.5_μm_thick_by_direct_absorption_percent": 22.5}, "structure": {"cell": {"a": 7.866, "b": 7.144, "c": 8.937, "beta": 107.59}, "sites": [["Os", "2a", 0, 0, 0], ["Br", "4e", 0.159, 0.1953, 0.5353], ["Br", "4e", 0.2671, 0.6925, 0.5029], ["Br", "4e", 0.4469, 0.1897, 0.7544], ["F", "4e", 0.0454, 0.5275, 0.7186]], "relaxed_in": "r²SCAN+rVV10", "starting_structure": "a calculated one from the Alexandria database"}, "ground_state": {"method": "r²SCAN+rVV10", "program": "dft", "energy_above_hull_meV_per_atom": 48, "magnetic_order": "antiferromagnetic"}, "notes_on_the_results": {"notes": ["Every transition is moved up by 0.94 eV, which makes the least direct gap 1.82 eV, as in HSE06. The band gap in HSE06 is 1.74 eV, and without phonons nothing is absorbed between the two.", "The transition across r²SCAN+rVV10's least direct gap is weak: its Kane energy 2|p|²/m is 0.01 eV, as a mean over polarisations. The first transition at that point whose mean Kane energy is 1 eV or more lies 1.32 eV higher.", "Some polarisation reaches 1 per μm at 1.83 eV, and at 2.28 eV all of them do, a spread of 0.46 eV. The first polarisation lies along b and the last at 22° from c, 90° apart. In between, the strongest absorption falls back to 0.92 per μm, at 1.92 eV.", "Up to 9 eV, the mean ε₂, smoothed by 0.1 eV, has peaks of 3.4 at 2.1 eV, 8.8 at 3.1 eV and 8.2 at 4.7 eV.", "Light of 589 nm lies above the direct gap, so the index there is the real part of a complex one, which we haven't tested and which can change fast with the wavelength. The mean index doesn't rise from 656 nm to 486, where it is 2.89 and 2.79, so it has no Abbe number.", "The mean indices, the absorption, its onsets and the efficiency are from n and k averaged over the three principal polarisations, whose permittivities are the eigenvalues of the complex tensor. The electronic permittivity is the mean of those eigenvalues in the static limit, and so needn't be the mean index squared. At 589 nm the three polarisations have indices of 1.98, 2.83 and 3.75, and coefficients 4πk/λ of 0.24, 15 and 39 per μm. The onsets that are given for single polarisations are for linear ones, which needn't be these. Where the polarisations differ much, a real film or powder can be far from their mean, depending on its grains' size and orientation.", "Sunlight (AM1.5G) offers 21.3 mA/cm² above the band gap of 1.74 eV, of which a film 500 nm thick on a mirror, with no reflection at its front, absorbs 17.0 by direct transitions. With only the radiative loss of a perfect absorber with that gap, a film's efficiency would be 22.5%. That is as uncertain as the absorption near the edge.", "The shift exceeds the gap that it corrects, so the strength of the absorption near the edge is uncertain. Where that absorption is strong, the index is uncertain too, even at long wavelengths. In a magnet one shift for all transitions is crude, and those within an ion's own shell, which colour many such crystals, are missing. Local fields would lower the index and the absorption most for light polarised perpendicular to its layers. In our tests on four layered semiconductors, that index less the one within the layers was 0.2 to 0.6 too high, so a large birefringence may be half the real one, and a small one many times too small or of the wrong sign. If p, d or f levels of Os form a band edge, spin–orbit coupling mixes them, which can brighten a weak or forbidden transition, though not one that parity forbids, and can shrink the spread between polarisations.", "The remaining notes are on the crystal's structure and ground state.", "The ground state's band edges weren't searched for again with spin–orbit coupling, so its gap with that may be too wide."]}, "run_times": {"this_property": ["HSE06 single point with band energies (36 atoms, 8 k-points, bands at 6 k-points, spin-polarised): 3.1 min on 32 vCPUs (Intel Xeon).", "r²SCAN+rVV10 single point with independent-particle optics (36 atoms, 48 k-points, 24-point k-mesh for the optics, 335 bands, k·p interpolation between the k-points, spin-polarised): 5.3 min on 16 vCPUs (Intel Xeon).", "r²SCAN+rVV10 single point with independent-particle optics (36 atoms, 48 k-points, 1 k-point for the optics, 74 empty bands, spin-polarised): 2.8 min on 16 vCPUs (Intel Xeon).", "Together these used 3.8 vCPU-hours."]}}